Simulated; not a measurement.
{"material": "amorphous Si₄₂Ge₂₇Te₃₁", "nominal_atomic_percent": {"Ge": 27.0, "Si": 42.0, "Te": 31.0}, "how_its_cells_were_made": "A learned potential (a NEP) cooled 6 melts of about 100 atoms (starting temperature 1200 K) at 0.7 K/ps, under 0.3 GPa, and another, PET-MAD, annealed them. VASP, in r²SCAN+rVV10 without spin, then relaxed each glass's atoms and volume at 0 K. The melts were cooled under a load, which was chosen to bring six trial glasses near their measured densities. So fast a quench leaves more disorder than a real glass has, and the composition may really crystallise or unmix.", "cell": "Number 6 of 6. One cell's values scatter about the glass's.", "atoms_in_the_cell": {"Ge": 27, "Si": 42, "Te": 31}, "structure": {"method": "A learned potential's quench, last relaxed in r²SCAN+rVV10 by our DFT code.", "cubic_cell_side_angstrom": 13.946, "positions_angstrom": {"Ge": [[12.73, 7.28, 11.54], [4.27, 0.55, 6.3], [4.53, 9.57, 6.98], [3.39, 2.57, 5.1], [13.02, 9.78, 0.21], [13.47, 11.43, 4.08], [0.75, 0.62, 7.9], [13.57, 1.25, 9.93], [11.72, 7.0, 7.8], [3.61, 10.18, 13.49], [2.42, 11.88, 9.93], [12.25, 0.55, 12.97], [1.0, 9.68, 9.16], [8.1, 13.47, 9.58], [3.69, 2.93, 2.65], [5.37, 9.27, 10.75], [11.58, 8.11, 2.98], [10.09, 0.16, 8.29], [10.73, 2.49, 8.16], [0.63, 13.75, 4.32], [6.98, 7.71, 4.04], [4.26, 10.32, 3.25], [9.79, 13.3, 3.87], [13.78, 6.85, 3.4], [6.02, 7.72, 0.55], [11.62, 12.2, 2.6], [6.67, 1.4, 5.5]], "Si": [[1.06, 12.25, 12.03], [12.11, 3.11, 10.09], [7.1, 9.7, 9.12], [9.02, 12.18, 11.39], [5.38, 9.95, 1.14], [4.94, 4.73, 12.89], [12.95, 11.05, 12.13], [5.98, 0.39, 3.26], [2.58, 8.01, 13.11], [8.98, 10.01, 10.57], [5.4, 1.78, 1.41], [8.94, 9.55, 0.74], [8.0, 7.69, 1.87], [7.53, 12.69, 13.13], [2.35, 1.85, 12.99], [10.44, 1.67, 4.14], [0.9, 0.35, 2.02], [7.33, 11.23, 0.97], [0.19, 7.71, 13.5], [7.82, 13.09, 2.46], [8.92, 8.61, 12.44], [2.83, 13.08, 5.06], [11.32, 12.66, 11.7], [2.92, 13.29, 1.33], [5.48, 13.31, 12.16], [4.2, 12.76, 3.21], [12.55, 0.14, 1.34], [4.17, 0.57, 13.77], [8.63, 7.17, 5.66], [12.02, 13.35, 9.57], [11.06, 10.03, 1.54], [1.89, 11.6, 0.22], [0.53, 0.6, 12.04], [12.92, 9.41, 10.47], [4.28, 11.3, 11.46], [0.01, 1.59, 5.83], [11.74, 2.42, 5.98], [6.68, 7.88, 12.23], [4.07, 6.46, 0.24], [9.3, 4.88, 5.77], [5.1, 6.24, 4.55], [0.53, 10.7, 1.9]], "Te": [[1.21, 3.85, 5.69], [10.98, 2.81, 12.34], [3.4, 5.6, 2.62], [13.34, 5.36, 9.7], [6.49, 11.95, 8.18], [3.09, 3.71, 11.48], [6.77, 3.54, 0.23], [1.77, 8.57, 2.56], [8.49, 3.28, 3.91], [13.59, 12.12, 7.93], [10.05, 12.4, 6.3], [11.82, 4.93, 5.43], [8.67, 4.03, 8.07], [10.54, 8.76, 5.36], [3.5, 7.13, 6.21], [6.59, 5.58, 11.16], [0.15, 8.13, 7.14], [8.8, 0.49, 0.5], [6.31, 1.18, 10.54], [5.5, 4.01, 5.88], [9.97, 6.16, 2.14], [10.24, 6.51, 12.02], [6.34, 10.1, 4.92], [10.92, 9.74, 8.92], [3.16, 7.69, 10.55], [3.19, 0.91, 8.66], [13.49, 5.75, 0.93], [2.33, 10.82, 6.0], [7.51, 7.45, 7.95], [1.38, 2.77, 1.32], [11.75, 2.43, 2.14]]}}, "density": {"method": "The volume that VASP's r²SCAN+rVV10 gave after the learned potential's quench.", "known_error": "It was about 4% under the measured density in 32 chalcogenide glasses and films.", "g_per_cm3": 4.34}, "thermal_conductivity": {"method": "Calculated by the harmonic theory of Allen and Feldman, in r²SCAN+rVV10 without spin, by our plane-wave PAW DFT code. That relaxed the cell's atoms again at its volume, to 0.003 eV/Å, and found its force constants by perturbation theory, at 300 eV and Γ. They were interpolated to 4×4×4 wavevectors, with the long-ranged forces of the Born charges. A mode's diffusivity sums its couplings to the others by the heat flux, and we gave that sum's delta function a Gaussian's standard deviation of 0.55 meV, which is four spacings of the lower half of the modes. The modes have Bose–Einstein statistics, and the structure is frozen at every temperature. Anharmonicity, the long free paths of sound waves, any electrons' heat and a film's interfaces are left out.", "known_error": "It usually reads low, and it failed its check on changes. For about 35 chalcogenide glasses and films at room temperature, it gave a median of about 0.75 of the measured value, and 0.6 to 1.15 for eight in ten. Most bulk selenides read about 0.7, as did Ge₂Sb₂Te₅, the best-measured film, while one laboratory's films and two Te-rich glasses mostly read high. It followed the changes among bulk Ge–Ga–Se glasses, but among like tellurides it did worse than assuming none. Other temperatures are unchecked, and many such glasses soften or crystallise below 600 K.", "at_300_k_w_per_m_k": 0.181, "along_x_y_and_z_at_300_k_w_per_m_k": [0.21, 0.17, 0.162], "by_temperature_w_per_m_k": {"100 K": 0.152, "150 K": 0.167, "200 K": 0.174, "250 K": 0.178, "300 K": 0.181, "400 K": 0.183, "500 K": 0.185, "600 K": 0.186}}, "dielectric_response": {"method": "Perturbation theory in r²SCAN+rVV10 by our DFT code, on one shifted k-point, with the ions' part from the harmonic modes at Γ. One soft mode can dominate that part in a cell.", "known_error": "These weren't checked against measurements, and defect levels in a quenched cell's gap can inflate them. In 99 chalcogenide cells the electronic constant was a median 6% above that of a method in VASP, and the static one 9%. In this cell, the program warned that the k-points may be too few for this response.", "electronic_dielectric_constant": 14.7, "static_dielectric_constant": 21.7, "mean_born_charges_e": {"Ge": 0.86, "Si": 0.54, "Te": -1.47}}, "run_times": ["r²SCAN+rVV10 relaxation, perturbation theory with a field and Allen–Feldman sums in our DFT code (100 atoms): 630 s on 16 vCPUs (AMD EPYC)."]}